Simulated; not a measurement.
{"formula": "FeRh9Zn2", "space_group": "P4/mmm", "property": "magnetic ground state among collinear orders", "method": {"name": "r²SCAN", "program": "dft", "known_error": "On metals of V to Ni other than oxides and halides in our tests, it told rightly whether a magnet has a net moment or is an antiferromagnet in 82 of 96, made strong magnets' net moments 14% too large on average, and gave moments to 13 of 22 that have no magnetic order. Its competing phases and elements may have used any of our builds. Put on one zero, their energies agreed within 0.13 meV per atom in nine of ten, but about one magnetic run in fifty ended in another state."}, "notes": ["The moments are spins alone, and a site's is that within a sphere whose radius is about 0.4 of its atom's shortest bond.", "A label such as Rh1 counts that element's sites, in the structure's order.", "Moments that are too large can reverse the polarisation's sign, as they do in iron.", "r²SCAN puts the magnetic metals Cr, Fe and Co too low in energy beside many of their compounds, so one that has been made can seem unstable, most of all where that element is among its competing phases.", "In our tests r²SCAN made most magnetic metals' net moments too large, a few by over half. A weak moment can be several times too large, and even a large one may not be real."], "caution": "Some of these results are doubtful; see the notes after them.", "values": {"magnetic_order": "ferromagnetic", "kind_of_order_is_decided_in_this_method": false, "net_moment_μB_per_formula_unit": 4.84, "magnetisation_T": 0.35, "site_moments_μB": {"Fe": 3.36, "Rh1": 0.35, "Rh3": 0.12, "Rh4": 0.27}, "spin_polarisation_at_fermi_level_percent": -9, "list_of_orders": [{"order": "parallel spins", "energy_meV_per_magnetic_atom": 0}, {"order": "spins opposed in none of the Fe–Fe pairs at 3.78 Å and all at 11.40 Å", "energy_meV_per_magnetic_atom": 3.1}, {"order": "spins opposed in 1/4 of the Fe–Fe pairs at 3.78 Å and none at 11.40 Å", "energy_meV_per_magnetic_atom": 3.6}, {"order": "spins opposed in half of the Fe–Fe pairs at 3.78 Å and none at 11.40 Å", "energy_meV_per_magnetic_atom": 32}, {"order": "spins opposed in all of the Fe–Fe pairs at 3.78 Å and all at 11.40 Å", "energy_meV_per_magnetic_atom": 181}]}, "structure": {"cell": {"a": 3.789, "c": 11.36}, "sites": [["Fe", "1a", 0, 0, 0], ["Rh", "1c", 0.5, 0.5, 0], ["Rh", "2e", 0, 0.5, 0.5], ["Rh", "2h", 0.5, 0.5, 0.3321], ["Rh", "4i", 0, 0.5, 0.1643], ["Zn", "2g", 0, 0, 0.3332]], "relaxed_in": "r²SCAN", "starting_structure": "a calculated one from the Alexandria database"}, "ground_state": {"method": "r²SCAN", "program": "dft", "energy_above_hull_meV_per_atom": 80}, "notes_on_the_results": {"notes": ["By their coarse meshes of k-points, the list's energies can be several meV off.", "The polarisation is averaged over about 0.1 eV, and is negative since it favours the minority spin.", "The magnetic order is undecided, since the lowest states are too close to rank with confidence. One of them has opposed spins and no net moment, and the values are for another.", "This is the lowest state found from nine collinear starts. The list's distances and energies, per Fe, are from rougher runs with fewer k-points, on the structure relaxed from parallel spins. With the two compared states relaxed and with the full k-points, the best other state of short period lies 2.9 meV per Fe higher. An order that turns over less often, as with two layers up and two down, or unevenly, as with one spin in four, lies closer to parallel spins, at +1.9 meV per Fe with the full k-points, but isn't counted as the best other state. The list leaves out further states, from +40 up."]}}